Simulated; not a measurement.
{"formula": "MnRh4Zn2Sn", "space_group": "P4/mmm", "property": "plasma frequency and Fermi velocity", "method": {"name": "r²SCAN", "program": "The DFT code and BoltzTraP2 26.3.1", "known_error": "In our tests on 28 metals, its plasma frequencies missed the measured ones by 13% in the median and were mostly too high, most of all in the magnets Fe and FeSn, at 1.7 and 2.6 times the measured."}, "notes": ["BoltzTraP2 interpolated the bands from 1056 irreducible k-points. The sums over the Fermi surface are at 300 K, without spin–orbit coupling, averaged over magnetic domains. The plasma frequency is Drude's, unscreened. All electrons are taken to have one mean free path λ, which isn't calculated. Correlations that make electrons heavier are left out.", "These are the figures of the magnetic order that is given, and can change much with that order.", "The remaining notes are on the crystal's structure and ground state.", "r²SCAN can give a metal moments that are too large, or that the real one lacks, and can choose the wrong order."], "structure": {"cell": {"a": 4.322, "c": 6.109}, "sites": [["Mn", "1a", 0, 0, 0], ["Rh", "4i", 0, 0.5, 0.2462], ["Zn", "1b", 0, 0, 0.5], ["Zn", "1c", 0.5, 0.5, 0], ["Sn", "1d", 0.5, 0.5, 0.5]], "relaxed_in": "r²SCAN", "starting_structure": "a calculated one from the Open Quantum Materials Database"}, "values": {"plasma_frequency_eV": 3.83, "rms_fermi_velocity_1e5_m_per_s": 4.28, "resistivity_times_mean_free_path_1e-16_ohm_m2": 15.6, "lowest_plasma_frequency_eV": 3.77, "highest_plasma_frequency_eV": 3.87, "resistivity_times_mean_free_path_along_best_axis_1e-16_ohm_m2": 15.6, "resistivity_times_mean_free_path_along_worst_axis_1e-16_ohm_m2": 15.6}, "ground_state": {"method": "r²SCAN", "program": "dft", "energy_above_hull_meV_per_atom": 9, "magnetic_order": "antiferromagnetic"}, "notes_on_the_results": {"notes": ["The plasma frequency is 3.87 eV in the ab plane and 3.77 along c, with a root mean square of 3.83. On their own k-mesh, these sums have 0.44 states per eV and atom at the Fermi level."]}, "run_times": {"this_property": ["r²SCAN single point with band energies, 9 runs (16 atoms, 384 k-points, spin-polarised): from 35 s (bands at 69 k-points) to 90 s (bands at 320 k-points) on 16 vCPUs (AMD EPYC), summing to 9.1 min.", "BoltzTraP2, band interpolation and Boltzmann transport, 4 runs (16 atoms): from 6 s (18 bands, 69 irreducible k-points) to 13 s (18 bands, 1,056 irreducible k-points) on 4 vCPUs (AMD EPYC), summing to 35 s.", "Together these used 2.5 vCPU-hours."]}}